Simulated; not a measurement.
{"formula": "Sn2Se3", "space_group": "R-3c", "property": "band gap", "method": {"name": "HSE06, without phonons or spin–orbit coupling", "program": "dft", "known_error": "In our tests HSE06 closed several narrow gaps, of up to 0.3 eV, and an optical one of 0.75 eV. A zero can also be false where the real crystal has a lower symmetry."}, "notes": ["The calculation keeps the crystal's symmetry, so it could miss a gap that needs orbitals or charges to order, or atoms to pair."], "caution": "The crystal's structure or ground state is in some doubt; see the notes after the results.", "structure": {"cell": {"a": 6.951, "c": 19.609}, "sites": [["Sn", "12c", 0, 0, 0.1558], ["Se", "18e", 0.3177, 0, 0.25]], "relaxed_in": "r²SCAN+rVV10", "starting_structure": "a calculated one from the Alexandria database"}, "values": {"band_gap_eV": 0.0, "band_gap_with_spin_orbit_eV": null}, "ground_state": {"method": "r²SCAN+rVV10", "program": "dft", "energy_above_hull_meV_per_atom": 130, "band_gap_eV": 0.0, "band_gap_with_spin_orbit_eV": 0.0, "magnetic_order": "none"}, "notes_on_the_results": {"notes": ["HSE06 with spin–orbit coupling wasn't run, since so plain a metal would have no gap with it either.", "The remaining notes are on the crystal's structure and ground state.", "Another structure of this formula, one built by analogy with a form of Sn₂S₃, in space group Pnma, lies 125 meV per atom below the crystal."]}, "run_times": {"this_property": ["HSE06 single point with band energies (10 atoms, 4×4×4 k-mesh, bands at 8 k-points): 37 s on 16 vCPUs (AMD EPYC)."]}}